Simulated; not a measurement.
{"title": "Co-reactant's ligand exchange, on α-cristobalite SiO₂(101) with 4.9 single silanols per nm²: first Mn(EtCp)₂ binds at O–H and loses EtCp as EtCpH; and in this step H₂S replaces the grafted group's EtCp with SH, releasing EtCpH", "sort": "co-reactant's ligand exchange", "process": "Steps of this sort occur in a co-reactant's half-cycle of atomic layer deposition. These molecules and this surface are one of many combinations that were calculated for comparison, and need not be a working process.", "equation": "O–Mn(EtCp)* + H₂S → O–Mn(SH)* + EtCpH", "notation": "A star marks what is bound to the surface. The atoms before a grafted atom count the surface's hydrogens that its ligands have taken, and it may be bonded to more. EtCp is ethylcyclopentadienyl.", "surface": "α-cristobalite SiO₂(101) with 4.9 single silanols per nm², carrying the product of O–H* + Mn(EtCp)₂ → O–Mn(EtCp)* + EtCpH. Its Mn atom is bonded to one O and one OH of the face's own", "molecules": ["Mn(EtCp)₂, bis(ethylcyclopentadienyl)manganese", "H₂S, hydrogen sulfide", "EtCpH, 1-ethylcyclopentadiene"], "series": [{"series": "on α-cristobalite SiO₂(101) with 4.9 single silanols per nm²: first MnL₂ binds at O–H and loses L as HL; and in this step H₂S replaces the grafted group's L with SH, releasing HL", "what_changes": "the ligand L", "here": "EtCp"}, {"series": "on α-cristobalite SiO₂(101) with 4.9 single silanols per nm²: first Mn(EtCp)₂ binds at O–H and loses EtCp as EtCpH; and in this step HY replaces the grafted group's EtCp with Y, releasing EtCpH", "what_changes": "the molecule HY", "here": "H₂S"}], "method": {"slab": "The slab was cut from the bulk crystal, with two sheets of tetrahedra. Its lowest layers are held at the bulk's places, and their cut bonds are capped with H. Its top was annealed with the learned potential PET-MAD-S 1.6, and r²SCAN+rVV10 then chose among several forms. The cell has r²SCAN+rVV10's own lattice constants. For this record DFT relaxed all but the 40 held atoms of the slab's 128 (MnSi₃₂C₇H₂₄O₆₄), in a periodic cell of 12.86 by 12.86 Å at 99° (1.63 nm²) that is 27.5 Å high.", "dft": "Plane-wave PAW DFT in our DFT code, with a cutoff of 540 eV (around which the plane waves fade out), the Γ point alone, Gaussian smearing of 0.01 eV and a dipole correction. Each gas is one molecule in a box, at the same cutoff. Structures were converged on r²SCAN+rVV10's own forces, to 0.03 eV/Å unless a doubt says otherwise, by our optimiser, in which a learned potential only chooses the next point. Each energy is then a single point with a search for lower electronic states, magnetic ones included. The values in HSE06-D3(BJ), rev-vdW-DF2, RPBE and ωB97M-V are such single points on r²SCAN+rVV10's structures, and not those methods' own minima or saddles. RPBE has no dispersion term, so can put a state that dispersion binds, as it does a large adsorbed molecule, far too high.", "search": "Paths were searched with the potential PET-MAD (PET-MAD-S 1.6, learned from r²SCAN without spin), with D3(BJ) added. From 5 choices of reacting atoms it relaxed 210 poses with the bonds half made, tried to climb from 22 of them to saddles, and drove the bonds from 20 other starts, and found 10 paths, repeats included. The choices were of these sorts: at the grafted Mn, with the molecule's hydrogen going straight to the EtCp; at the grafted Mn, with the molecule's proton passed on by an OH bonded to one Mn and one Si; at the grafted Mn, with the molecule's proton passed on by an OH bonded to one Si. A second learned potential made 134 further searches for saddles and relaxed 200 poses of the adsorbed gas. The path that is given began as the second potential's proposal. 7 of the lowest paths were then tried in DFT. The record gives one that runs downhill from the gas if there is one, and otherwise the lowest, preferring those without side reactions. Each saddle has a negative curvature in DFT, and was followed down on both sides. A lower path, or another reaction altogether, may exist. Any barrier between the gas and the path's start wasn't searched for in DFT.", "zero_point_terms": "They are harmonic, from the vibrations of 17 atoms at and around the reacting bonds, with all the others held. Each is for r²SCAN+rVV10's own states, and needn't suit a method whose value is between others. None is given for a value whose free molecule isn't wholly among those atoms."}, "known_errors": ["This sort of step missed our check against measurements. Against 4 measured apparent activation energies, of silanes with silica's OH and of water with Al–CH₃, with zero-point terms added, r²SCAN+rVV10 was off by 0.27 eV on average (31% of their mean size), and too low in 2. On the same structures the error was 0.26 eV (30%) in HSE06-D3(BJ), 0.28 eV (33%) in rev-vdW-DF2, 0.48 eV (56%) in RPBE. Of 5 differences over 0.3 eV between those cases, r²SCAN+rVV10 had the right sign in 3, and was off by 0.45 eV (55%) on average. One reference was measured in supercritical CO₂, and one is our slope through two measured rates. No barrier of a metal precursor, or on a nitride, was checked. As a rough test of energies, one molecule's ligand exchanges in r²SCAN+rVV10 released this share of a whole cycle's measured heat, which includes the film's condensation: 72% for Al₂O₃.", "In 97 random steps of this kind, searched with one potential, a second search with twice the tries found a path more than 0.1 eV lower, or one with no barrier, in 16, where barriers averaged 0.9 eV. Three slower ones hadn't ended, and neither search can find a mechanism that wasn't among its routes.", "On our structures, mostly of non-metals, VASP's single points repeated 133 of r²SCAN+rVV10's barriers to 0.008 eV on average (1% of their mean size), and 159 reaction energies to 0.012 eV (1%). A finer k-mesh moved such values by under 0.01 eV on average (under 1%), and by 0.17 eV at most.", "Energies are electronic ones, extrapolated to no smearing, with no zero-point, thermal or entropy terms and no spin–orbit coupling. They hold for this slab and coverage, and the slab's size wasn't varied for this case."], "reacting_bonds": {"site_and_mechanism": "at the grafted Mn, with the molecule's hydrogen going straight to the EtCp", "bonds_to_form": ["H130–C117", "Mn112–S129"], "bonds_to_break": ["S129–H130"], "bonds_free_to_break_or_stay": ["Mn112–C113", "Mn112–C114", "Mn112–C117", "Mn112–C118", "Mn112–C119"]}, "outcome": "One saddle was found on the path. The path's largest rise is from the path's end to the products apart.", "values": [{"quantity": "barrier", "definition": "The energy of the saddle less that of the adsorbed complex. The path itself starts 0.09 eV above the latter, and no barrier between those two was calculated.", "eV": {"r²SCAN+rVV10": 0.43, "HSE06-D3(BJ)": 0.54, "rev-vdW-DF2": 0.49, "RPBE": 0.44, "ωB97M-V": 0.73}, "agreement": "The slab's 4 methods with dispersion span 0.30 eV, or 70% of r²SCAN+rVV10's value.", "zero_point_term_to_add_eV": {"r²SCAN+rVV10": -0.09}}, {"quantity": "saddle's energy from the gas", "definition": "The energy of the saddle less that of the reactants apart. It's negative where the saddle lies below the gas's level.", "eV": {"r²SCAN+rVV10": -0.07, "HSE06-D3(BJ)": -0.02, "rev-vdW-DF2": 0.01, "RPBE": 0.32, "ωB97M-V": 0.25}, "agreement": "The slab's 4 methods with dispersion disagree on the sign, and span 0.32 eV. RPBE, without dispersion, has the opposite sign to r²SCAN+rVV10.", "zero_point_term_to_add_eV": {"r²SCAN+rVV10": -0.03}}, {"quantity": "reverse barrier", "definition": "The energy of the saddle less that of the path's end.", "eV": {"r²SCAN+rVV10": 0.58, "HSE06-D3(BJ)": 0.63, "rev-vdW-DF2": 0.58, "RPBE": 0.67, "ωB97M-V": 0.87}, "agreement": "The slab's 4 methods with dispersion span 0.29 eV, or 50% of r²SCAN+rVV10's value.", "zero_point_term_to_add_eV": {"r²SCAN+rVV10": -0.15}}, {"quantity": "largest rise", "definition": "Each method's own largest rise from one state to a later one, between the reactants and the products, among the states that it calculated. In r²SCAN+rVV10 it's from the path's end to the products apart.", "eV": {"r²SCAN+rVV10": 0.86, "HSE06-D3(BJ)": 0.82, "rev-vdW-DF2": 0.75, "RPBE": 0.44, "ωB97M-V": 0.89}, "agreement": "The slab's 4 methods with dispersion span 0.14 eV, or 16% of r²SCAN+rVV10's value."}, {"quantity": "adsorption energy", "definition": "The energy of the adsorbed complex less that of the reactants apart. It's negative where the gas binds, before it reacts. Only places near the reacting sites were searched.", "eV": {"r²SCAN+rVV10": -0.51, "HSE06-D3(BJ)": -0.56, "rev-vdW-DF2": -0.48, "RPBE": -0.11, "ωB97M-V": -0.49}, "agreement": "The slab's 4 methods with dispersion agree on the sign, and span 0.08 eV, or 16% of r²SCAN+rVV10's value. RPBE, without dispersion, has the same sign as r²SCAN+rVV10.", "zero_point_term_to_add_eV": {"r²SCAN+rVV10": 0.06}}, {"quantity": "reaction energy", "definition": "The energy of the products apart less that of the reactants apart. It's negative where the step releases energy. The surface after was relaxed from this path's end, and may not be in its lowest form.", "eV": {"r²SCAN+rVV10": 0.21, "HSE06-D3(BJ)": 0.17, "rev-vdW-DF2": 0.18, "RPBE": -0.42, "ωB97M-V": 0.26}, "agreement": "The slab's 4 methods with dispersion agree on the sign, and span 0.09 eV, or 43% of r²SCAN+rVV10's value. RPBE, without dispersion, has the opposite sign to r²SCAN+rVV10."}, {"quantity": "reaction energy to the lowest product found", "definition": "The same equation's energy, to the lowest product of a separate search over sites and conformers, which a learned potential proposed and DFT relaxed. No path to that product was calculated. This case's series take this value. Its route or site, before it relaxed: at the grafted Mn, with the molecule's proton passed on by an OH bonded to one Mn and one Si. In it O104 is bonded to H130 and Si81; Mn112 is bonded to O98 and S129; S129 is bonded to H131 and Mn112; H130 is bonded to O104.", "eV": {"r²SCAN+rVV10": 0.0, "HSE06-D3(BJ)": -0.03, "rev-vdW-DF2": 0.02, "RPBE": -0.49, "ωB97M-V": 0.03}, "agreement": "The slab's 4 methods with dispersion lie on both sides of zero, and span 0.06 eV."}, {"quantity": "reaction energy before anything leaves", "definition": "The energy of the path's end less that of the reactants apart.", "eV": {"r²SCAN+rVV10": -0.65, "HSE06-D3(BJ)": -0.65, "rev-vdW-DF2": -0.57, "RPBE": -0.35, "ωB97M-V": -0.63}, "agreement": "The slab's 4 methods with dispersion agree on the sign, and span 0.08 eV, or 12% of r²SCAN+rVV10's value. RPBE, without dispersion, has the same sign as r²SCAN+rVV10.", "zero_point_term_to_add_eV": {"r²SCAN+rVV10": 0.12}}, {"quantity": "desorption energy of what leaves", "definition": "The energy of the products apart less that of the path's end. It includes the surface's relaxation afterwards, and no barrier to it was searched for.", "eV": {"r²SCAN+rVV10": 0.86, "HSE06-D3(BJ)": 0.82, "rev-vdW-DF2": 0.75, "RPBE": -0.07, "ωB97M-V": 0.89}, "agreement": "The slab's 4 methods with dispersion agree on the sign, and span 0.14 eV, or 16% of r²SCAN+rVV10's value. RPBE, without dispersion, has the opposite sign to r²SCAN+rVV10."}], "rate_constants": {"about": "log₁₀ of rates in s⁻¹ over one saddle at one site, by harmonic transition-state theory. Each takes its method's energies, and r²SCAN+rVV10's quantum vibrations of the atoms that the zero-point terms cover, with those under 50 cm⁻¹ raised to that. The spread is that of the methods with dispersion. It isn't the whole error, since tunnelling, other paths, anharmonic motion and the other atoms' entropy are left out. None is given where a barrier is too low for the theory, or from a molecule that the method binds by under 3kT. They haven't been checked against measurements, and aren't rates of growth or etching.", "tables": [{"of": "From the gas over the saddle. It's for a free site and an ideal gas at 1 Torr, and holds while adsorbed molecules mostly desorb again. None is given where they would mostly fill the site. The products lie above this saddle, so the whole step can be far slower.", "rates": [{"celsius": 100, "log10_per_second": {"r²SCAN+rVV10": 3.3, "HSE06-D3(BJ)": 2.6, "rev-vdW-DF2": 2.2, "RPBE": -2.0, "ωB97M-V": -1.0}, "spread_in_decades": 4.3}, {"celsius": 200, "log10_per_second": {"r²SCAN+rVV10": 3.1, "HSE06-D3(BJ)": 2.5, "rev-vdW-DF2": 2.2, "RPBE": -1.1, "ωB97M-V": -0.3}, "spread_in_decades": 3.4}, {"celsius": 300, "log10_per_second": {"r²SCAN+rVV10": 2.9, "HSE06-D3(BJ)": 2.5, "rev-vdW-DF2": 2.2, "RPBE": -0.5, "ωB97M-V": 0.1}, "spread_in_decades": 2.8}, {"celsius": 400, "log10_per_second": {"r²SCAN+rVV10": 2.9, "HSE06-D3(BJ)": 2.5, "rev-vdW-DF2": 2.2, "RPBE": -0.1, "ωB97M-V": 0.5}, "spread_in_decades": 2.4}]}, {"of": "From the adsorbed complex over the saddle. The molecule can desorb instead, so this doesn't rank gases by how readily they react. The products lie above this saddle, so the whole step can be far slower.", "rates": [{"celsius": 100, "log10_per_second": {"r²SCAN+rVV10": 7.3, "HSE06-D3(BJ)": 5.8, "rev-vdW-DF2": 6.5, "RPBE": null, "ωB97M-V": 3.2}, "spread_in_decades": 4.1}, {"celsius": 200, "log10_per_second": {"r²SCAN+rVV10": 8.2, "HSE06-D3(BJ)": 7.1, "rev-vdW-DF2": 7.6, "RPBE": null, "ωB97M-V": 5.0}, "spread_in_decades": 3.2}, {"celsius": 300, "log10_per_second": {"r²SCAN+rVV10": 8.9, "HSE06-D3(BJ)": 7.9, "rev-vdW-DF2": 8.4, "RPBE": null, "ωB97M-V": 6.2}, "spread_in_decades": 2.7}, {"celsius": 400, "log10_per_second": {"r²SCAN+rVV10": 9.3, "HSE06-D3(BJ)": 8.5, "rev-vdW-DF2": 8.9, "RPBE": null, "ωB97M-V": 7.1}, "spread_in_decades": 2.2}]}, {"of": "Backwards from the path's end over the saddle. The molecule can desorb instead, so this doesn't rank gases by how readily they react.", "rates": [{"celsius": 100, "log10_per_second": {"r²SCAN+rVV10": 6.4, "HSE06-D3(BJ)": 5.7, "rev-vdW-DF2": 6.4, "RPBE": null, "ωB97M-V": 2.5}, "spread_in_decades": 3.9}, {"celsius": 200, "log10_per_second": {"r²SCAN+rVV10": 7.7, "HSE06-D3(BJ)": 7.1, "rev-vdW-DF2": 7.7, "RPBE": null, "ωB97M-V": 4.6}, "spread_in_decades": 3.1}, {"celsius": 300, "log10_per_second": {"r²SCAN+rVV10": 8.5, "HSE06-D3(BJ)": 8.0, "rev-vdW-DF2": 8.5, "RPBE": null, "ωB97M-V": 5.9}, "spread_in_decades": 2.6}, {"celsius": 400, "log10_per_second": {"r²SCAN+rVV10": 9.1, "HSE06-D3(BJ)": 8.7, "rev-vdW-DF2": 9.1, "RPBE": null, "ωB97M-V": 6.9}, "spread_in_decades": 2.2}]}]}, "states": {"about": "All of these are r²SCAN+rVV10's, unless a key names another method. An atom's number is its place in the cell, and a bonded neighbour is any atom within about 1.3 times the sum of the covalent radii, which at a saddle can be a mere contact. Energies count from the surface before the step, with any arriving gas far away. An imaginary wavenumber is from DFT's curvature along a direction that the optimiser's model gave, so its size is a lower limit. Stiff vibrations are the harmonic ones above 1300 cm⁻¹, of the atoms around the reacting bonds alone. Atoms' moments are Hirshfeld's. A slab's gap and edges are those of the whole thin slab at its k-points, surface states and underside included, so they aren't the material's own. Where a molecule has no bound empty level, its LUMO is a state of its box. The dipole is the whole cell's, and is positive where its positive end is on top.", "in_order": [{"state": "the surface before the step", "is": "a minimum", "lengths_Å": {"Mn112–C113": 2.4, "Mn112–C114": 2.42, "Mn112–C117": 2.33, "Mn112–C118": 2.29, "Mn112–C119": 2.32}, "bonded_neighbours_Å": {"Mn112": "O98 1.93, C118 2.29, C119 2.32, C117 2.33, C113 2.40, C114 2.42", "C113": "H120 1.08, C114 1.42, C119 1.42, Mn112 2.40", "C114": "C113 1.42, C117 1.42, C115 1.50, Mn112 2.42", "C117": "H126 1.08, C118 1.42, C114 1.42, Mn112 2.33", "C118": "H127 1.08, C119 1.42, C117 1.42, Mn112 2.29", "C119": "H128 1.08, C118 1.42, C113 1.42, Mn112 2.32"}, "bader_charges_e": {"Mn112": 1.37, "C113": -0.15, "C114": -0.11, "C117": -0.18, "C118": -0.18, "C119": -0.18}, "moments_muB": {"cell": 5.0, "Mn112": 4.51}, "gap_eV": {"r²SCAN+rVV10": 2.3, "HSE06-D3(BJ)": 3.66}, "band_edges_from_the_vacuum_eV": {"r²SCAN+rVV10": {"highest_filled": -4.6, "lowest_empty": -2.29}, "HSE06-D3(BJ)": {"highest_filled": -5.31, "lowest_empty": -1.65}}, "dipole_e_Å": 0.0}, {"state": "the arriving gas", "is": "a molecule of H₂S", "lengths_Å": {"S129–H130": 1.34}, "stiff_vibrations_per_cm": [2703, 2716], "bonded_neighbours_Å": {"S129": "H131 1.34, H130 1.34", "H130": "S129 1.34"}, "bader_charges_e": {"S129": 0.05, "H130": -0.03}, "homo_lumo_gap_eV": {"r²SCAN+rVV10": 6.17, "HSE06-D3(BJ)": 6.44}}, {"state": "the adsorbed complex", "is": "a minimum off the path, the lowest that was found with the gas whole, which may lie at another site", "energy_eV": -0.51, "lengths_Å": {"S129–H130": 1.35, "S129–H108": 2.27, "H130–O106": 2.3}, "bonded_neighbours_Å": {"O106": "H110 0.96, Si83 1.63", "H108": "O104 0.98", "S129": "H131 1.35, H130 1.35", "H130": "S129 1.35"}, "bader_charges_e": {"O106": -1.45, "H108": 0.62, "S129": -0.01, "H130": 0.04, "sum over the atoms from the gas": 0.05}, "moments_muB": {"cell": 5.0, "Mn112": 4.51}, "gap_eV": {"r²SCAN+rVV10": 2.26, "HSE06-D3(BJ)": 3.58}, "dipole_e_Å": -0.08}, {"state": "the path's start", "is": "a minimum", "energy_eV": -0.41, "lengths_Å": {"H130–C117": 3.02, "Mn112–S129": 2.66, "S129–H130": 1.34, "Mn112–C113": 2.41, "Mn112–C114": 2.46, "Mn112–C117": 2.44, "Mn112–C118": 2.4, "Mn112–C119": 2.37}}, {"state": "the saddle", "is": "a saddle", "energy_eV": -0.07, "lengths_Å": {"H130–C117": 1.5, "Mn112–S129": 2.45, "S129–H130": 1.61, "Mn112–C113": 2.27, "Mn112–C114": 2.81, "Mn112–C117": 3.18, "Mn112–C118": 3.05, "Mn112–C119": 2.46}, "angles_deg": {"S129–H130–C117": 169, "Mn112–C117–H130": 52, "H130–S129–Mn112": 74, "C113–Mn112–S129": 109, "C114–Mn112–S129": 81, "C117–Mn112–S129": 65, "C118–Mn112–S129": 77, "C119–Mn112–S129": 104}, "imaginary_wavenumber_per_cm": 747, "bonded_neighbours_Å": {"Mn112": "O98 1.96, O104 2.24, C113 2.27, C119 2.46, S129 2.45", "C113": "H120 1.08, C114 1.40, C119 1.45, Mn112 2.27", "C114": "C113 1.40, C117 1.43, C115 1.50", "C117": "H126 1.08, C118 1.43, C114 1.43", "C118": "H127 1.08, C119 1.39, C117 1.43", "C119": "H128 1.08, C118 1.39, C113 1.45, Mn112 2.46", "S129": "H131 1.34, H130 1.61, Mn112 2.45", "H130": "S129 1.61"}, "bader_charges_e": {"Mn112": 1.39, "C113": -0.23, "C114": -0.06, "C117": -0.16, "C118": -0.06, "C119": -0.17, "S129": -0.36, "H130": 0.23}, "moments_muB": {"cell": 5.0, "Mn112": 4.52}, "gap_eV": {"r²SCAN+rVV10": 2.8, "HSE06-D3(BJ)": 4.14}, "dipole_e_Å": 0.08}, {"state": "the path's end", "is": "a minimum", "energy_eV": -0.65, "lengths_Å": {"H130–C117": 1.1, "Mn112–S129": 2.31, "S129–H130": 2.67, "Mn112–C113": 2.45, "Mn112–C114": 2.64, "Mn112–C117": 3.35, "Mn112–C118": 3.5, "Mn112–C119": 3.04}, "bonded_neighbours_Å": {"Mn112": "O98 1.96, O104 2.24, S129 2.31, C113 2.45", "C113": "H120 1.08, C114 1.37, C119 1.47, Mn112 2.45", "C114": "C113 1.37, C115 1.49, C117 1.50", "C117": "H130 1.10, H126 1.10, C118 1.49, C114 1.50", "C118": "H127 1.08, C119 1.35, C117 1.49", "C119": "H128 1.08, C118 1.35, C113 1.47", "S129": "H131 1.34, Mn112 2.31", "H130": "C117 1.10"}, "bader_charges_e": {"Mn112": 1.36, "C113": -0.18, "C114": -0.09, "C117": 0.0, "C118": -0.04, "C119": -0.04, "S129": -0.62, "H130": 0.07}, "moments_muB": {"cell": 5.0, "Mn112": 4.52, "S129": 0.12}, "gap_eV": {"r²SCAN+rVV10": 2.36, "HSE06-D3(BJ)": 3.45}, "dipole_e_Å": 0.28}, {"state": "the surface after the step", "is": "a minimum", "lengths_Å": {"Mn112–S129": 2.28}, "stiff_vibrations_per_cm": [2666], "bonded_neighbours_Å": {"Mn112": "O98 1.92, O104 2.23, S129 2.28", "S129": "H131 1.35, Mn112 2.28"}, "bader_charges_e": {"Mn112": 1.35, "S129": -0.57}, "moments_muB": {"cell": 5.0, "Mn112": 4.67}, "gap_eV": {"r²SCAN+rVV10": 2.87, "HSE06-D3(BJ)": 4.08}, "band_edges_from_the_vacuum_eV": {"r²SCAN+rVV10": {"highest_filled": -5.88, "lowest_empty": -3.01}, "HSE06-D3(BJ)": {"highest_filled": -6.51, "lowest_empty": -2.43}}, "dipole_e_Å": -0.39}, {"state": "the leaving gas", "is": "a molecule of C₇H₁₀", "lengths_Å": {"H130–C117": 1.1}, "bonded_neighbours_Å": {"C113": "H120 1.08, C114 1.35, C119 1.46", "C114": "C113 1.35, C115 1.49, C117 1.50", "C117": "H126 1.10, H130 1.10, C118 1.50, C114 1.50", "C118": "H127 1.08, C119 1.35, C117 1.50", "C119": "H128 1.08, C118 1.35, C113 1.46", "H130": "C117 1.10"}, "bader_charges_e": {"C113": -0.05, "C114": -0.04, "C117": 0.01, "C118": -0.05, "C119": -0.04, "H130": 0.02}, "homo_lumo_gap_eV": {"r²SCAN+rVV10": 3.97, "HSE06-D3(BJ)": 4.78}}]}, "structures": {"about": "Positions in Å of the reacting groups and the atoms that hold them, with the vacuum along +z. The slab is periodic in its plane, so two bonded atoms may be printed a cell apart. The minima and saddles are r²SCAN+rVV10's.", "the path's start": "O98 1.44 11.49 13.82; O104 4.72 11.66 14.21; Mn112 2.63 11.41 15.39; C113 2.17 13.32 16.78; C114 1.43 12.26 17.36; C115 -0.06 12.18 17.53; C116 -0.85 12.81 16.37; C117 2.36 11.30 17.82; C118 3.67 11.75 17.52; C119 3.55 13.00 16.88; H120 1.77 14.22 16.35; H121 -0.35 11.14 17.65; H122 -0.35 12.68 18.46; H123 -0.61 12.31 15.43; H124 -0.60 13.87 16.28; H125 -1.92 12.72 16.54; H126 2.10 10.37 18.32; H127 4.59 11.24 17.77; H128 4.37 13.63 16.54; S129 2.53 8.76 15.55; H130 3.15 8.60 16.72; H131 3.65 8.45 14.85", "the saddle": "O98 1.38 11.56 13.71; O104 4.69 11.52 14.13; Mn112 2.70 11.24 15.13; C113 2.14 12.66 16.81; C114 1.35 11.75 17.53; C115 -0.14 11.63 17.50; C116 -0.82 12.48 16.43; C117 2.23 10.89 18.25; C118 3.57 11.36 18.05; C119 3.53 12.40 17.13; H120 1.78 13.51 16.24; H121 -0.41 10.58 17.35; H122 -0.54 11.90 18.49; H123 -0.48 12.20 15.43; H124 -0.61 13.54 16.58; H125 -1.91 12.36 16.47; H126 1.92 10.23 19.06; H127 4.46 10.92 18.47; H128 4.37 12.98 16.78; S129 2.40 8.92 15.88; H130 2.29 9.83 17.20; H131 3.68 8.61 16.09", "the path's end": "O98 1.42 11.55 13.78; O104 4.67 11.63 14.19; Mn112 2.71 11.28 15.23; C113 2.67 13.35 16.53; C114 2.16 12.52 17.50; C115 0.75 12.13 17.75; C116 -0.25 12.63 16.72; C117 3.29 12.14 18.41; C118 4.49 12.81 17.82; C119 4.11 13.51 16.74; H120 2.09 13.91 15.81; H121 0.69 11.04 17.83; H122 0.47 12.50 18.75; H123 -0.05 12.21 15.73; H124 -0.22 13.72 16.64; H125 -1.27 12.35 16.99; H126 3.08 12.52 19.42; H127 5.49 12.72 18.22; H128 4.75 14.11 16.10; S129 3.23 9.39 16.45; H130 3.42 11.05 18.53; H131 3.45 8.59 15.39"}, "run_times": ["search for the lowest product with the learned potential PET-MAD and D3(BJ), 2 runs (131 to 145 atoms): 496 to 734 s each on 16 vCPUs (AMD EPYC).", "first guesses at the step's saddles with the learned potential PET-MAD and D3(BJ), 2 runs (131 to 145 atoms): 543 to 682 s each on 16 vCPUs (AMD EPYC).", "relaxations with a learned potential, and not DFT, 3 runs (114 to 131 atoms): 26 to 66 s each on one shared H100.", "checks of the proposed structures with the learned potential PET-MAD and D3(BJ), 3 runs (131 to 145 atoms): 107 to 598 s each on 8 vCPUs (AMD EPYC).", "r²SCAN+rVV10 relaxation in our DFT code, with the learned potential PET-MAD choosing the steps, 24 runs (112 to 131 atoms): 32 to 2,702 s each on 16 vCPUs (AMD EPYC, Intel Xeon).", "r²SCAN+rVV10 single point in our DFT code, with a search for lower electronic states, 27 runs (112 to 131 atoms): 43 to 610 s each on 16 vCPUs (AMD EPYC, Intel Xeon, Intel Xeon 6975P-C).", "r²SCAN+rVV10 relaxation of a molecule in our DFT code, with the learned potential PET-MAD choosing the steps (33 atoms): 905 s on 16 vCPUs (Intel Xeon).", "r²SCAN+rVV10 single point of a molecule in our DFT code, with a search for lower electronic states (33 atoms): 96 s on 16 vCPUs (AMD EPYC 9R45).", "search for the step's paths with the learned potential PET-MAD and D3(BJ) (131 atoms): 9,441 s on 16 vCPUs (Intel Xeon).", "searches for saddles and their ends with a learned potential, and not DFT, 3 runs (131 atoms): 10 to 209 s each on one shared H100.", "turning groups about their bonds, with no energies: 2 s on 4 vCPUs (Intel Xeon).", "r²SCAN+rVV10 relaxation of a molecule in our DFT code, with the learned potential PET-MAD choosing the steps, 3 runs (3 to 17 atoms): 14 to 38 s each on 8 vCPUs (AMD EPYC).", "r²SCAN+rVV10 single point of a molecule in our DFT code, with a search for lower electronic states, 3 runs (3 to 17 atoms): 20 to 67 s each on 8 vCPUs (AMD EPYC).", "r²SCAN+rVV10 search for saddles and their ends in our DFT code, with the learned potential PET-MAD choosing the steps (131 atoms): 11,450 s on 16 vCPUs (Intel Xeon).", "rev-vdW-DF2 single point in our DFT code, with a search for lower electronic states, 2 runs (114 to 128 atoms): 78 to 120 s each on 16 vCPUs (Intel Xeon).", "RPBE single point in our DFT code, with a search for lower electronic states, 2 runs (114 to 128 atoms): 65 to 78 s each on 16 vCPUs (AMD EPYC, Intel Xeon).", "HSE06-D3(BJ) single point in our DFT code, with a search for lower electronic states, 2 runs (114 to 128 atoms): 304 to 456 s each on 16 vCPUs (AMD EPYC, Intel Xeon).", "ωB97M-V single point in our DFT code, with a search for lower electronic states, 2 runs (114 to 128 atoms): 1,500 to 1,900 s each on 16 vCPUs (Intel Xeon).", "rev-vdW-DF2 single point of a molecule in our DFT code, with a search for lower electronic states, 2 runs (3 to 17 atoms): 12 to 40 s each on 8 vCPUs (AMD EPYC).", "RPBE single point of a molecule in our DFT code, with a search for lower electronic states, 2 runs (3 to 17 atoms): 6 to 24 s each on 8 vCPUs (AMD EPYC).", "HSE06-D3(BJ) single point of a molecule in our DFT code, with a search for lower electronic states, 2 runs (3 to 17 atoms): 11 to 54 s each on 8 vCPUs (AMD EPYC).", "ωB97M-V single point of a molecule in our DFT code, with a search for lower electronic states, 2 runs (3 to 17 atoms): 30 to 150 s each on 8 vCPUs (AMD EPYC).", "rev-vdW-DF2 single points on 4 structures in our DFT code, with a search for lower electronic states (131 atoms): 764 s on 16 vCPUs (Intel Xeon).", "RPBE single points on 4 structures in our DFT code, with a search for lower electronic states (131 atoms): 184 s on 16 vCPUs (AMD EPYC).", "HSE06-D3(BJ) single points on 4 structures in our DFT code, with a search for lower electronic states (131 atoms): 1,078 s on 16 vCPUs (AMD EPYC).", "a run of our DFT code that needed more memory (131 atoms): 3,580 s on 16 vCPUs (Intel Xeon).", "ωB97M-V single points on 4 structures in our DFT code, with a search for lower electronic states (131 atoms): 182 s on one H100.", "r²SCAN+rVV10 force constants by finite differences in our DFT code, 5 runs (114 to 131 atoms): 444 to 2,886 s each on 16 vCPUs (AMD EPYC, Intel Xeon).", "r²SCAN+rVV10 force constants by finite differences in our DFT code, 2 runs (3 to 17 atoms): 31 to 559 s each on 8 vCPUs (AMD EPYC)."]}